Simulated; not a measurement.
{"formula": "Nb2O5", "space_group": "P1", "property": "point defect", "of": {"defect": "W on Nb's site", "site": ["Nb", "1a", 0.7101, 0.4674, 0.0036]}, "method": {"name": "r²SCAN supercell at one k-point, searched from several starting structures in PBEsol, relaxed in VASP, given its energies by single points in our DFT code, corrected for its size, and set against HSE06's band edges", "program": "VASP 6.6.1 for the supercells' structures, with our DFT code for their energies, our DFT code for the band edges and the permittivity, and pydefect 0.10.1 for the correction", "known_error": "Twenty donors' levels were 0.15 eV from measured ones on average, but the seven deeper than 0.1 eV were 0.4 off and the worst 1.4; formation energies were 0.5 eV off for Schottky and Frenkel pairs, nearly all in halides, and a like calculation of neutral oxygen vacancies was 0.8 eV off. All those tests but the oxygen vacancies' had VASP's energies for the supercells, and not our DFT code's. The cells weren't relaxed again in our DFT code, which would usually change the energies only slightly."}, "notes": ["Only the nearest neighbours are listed, so longer bonds may be left out. In such a compound of Nb, HSE06's gap may be too wide as well as too narrow, and the levels' depths err with it. The edges' error also passes into the formation energies of charged states, and of those with a shallow or localised carrier.", "Spin–orbit coupling is left out, though it is strong in the 5d shell of W, so any level or spin that involves that shell is less sure.", "The remaining notes are on the crystal's structure and ground state.", "The gap in r²SCAN is typically 20 to 30% too narrow, by our tests."], "caution": "Some of these results are doubtful; see the notes after them.", "structure": {"cell": {"a": 3.809, "b": 14.487, "c": 15.202, "alpha": 104.89, "beta": 97.24, "gamma": 97.51}, "sites": [["Nb", "1a", 0, 0, 0], ["Nb", "1a", 0.008, 0.8072, 0.262], ["Nb", "1a", 0.0754, 0.6235, 0.5349], ["Nb", "1a", 0.1689, 0.0757, 0.2613], ["Nb", "1a", 0.2097, 0.8895, 0.5351], ["Nb", "1a", 0.3432, 0.1587, 0.5313], ["Nb", "1a", 0.423, 0.1159, 0.7341], ["Nb", "1a", 0.5553, 0.3851, 0.7303], ["Nb", "1a", 0.6019, 0.1988, 0.0042], ["Nb", "1a", 0.688, 0.651, 0.7304], ["Nb", "1a", 0.7101, 0.4674, 0.0036], ["Nb", "1a", 0.768, 0.2745, 0.2655], ["Nb", "1a", 0.8255, 0.9214, 0.733], ["Nb", "1a", 0.8357, 0.7285, -0.0005], ["Nb", "1a", 0.928, 0.5461, 0.266], ["Nb", "1a", 0.9405, 0.3532, 0.5325], ["O", "1a", 0.0117, 0.481, 0.5476], ["O", "1a", 0.0267, 0.3696, 0.6881], ["O", "1a", 0.0755, 0.1592, 0.9925], ["O", "1a", 0.0913, 0.0523, 0.1314], ["O", "1a", 0.1092, 0.9524, 0.2643], ["O", "1a", 0.1387, 0.871, 0.4155], ["O", "1a", 0.1511, 0.7612, 0.5462], ["O", "1a", 0.1703, 0.6519, 0.6942], ["O", "1a", 0.2131, 0.4517, 0.9858], ["O", "1a", 0.2555, 0.2392, 0.2746], ["O", "1a", 0.2619, 0.1178, 0.4089], ["O", "1a", 0.3082, 0.0476, 0.5731], ["O", "1a", 0.3274, 0.9517, 0.7067], ["O", "1a", 0.3563, 0.7397, 0.9881], ["O", "1a", 0.4061, 0.5345, 0.2771], ["O", "1a", 0.4386, 0.3228, 0.5587], ["O", "1a", 0.4579, 0.227, 0.6925], ["O", "1a", 0.5049, 0.1567, 0.8565], ["O", "1a", 0.5127, 0.0353, 0.9908], ["O", "1a", 0.5456, 0.8228, 0.2799], ["O", "1a", 0.5936, 0.6226, 0.571], ["O", "1a", 0.614, 0.5133, 0.7192], ["O", "1a", 0.6228, 0.4037, 0.85], ["O", "1a", 0.6622, 0.3221, 1.0011], ["O", "1a", 0.677, 0.2222, 0.134], ["O", "1a", 0.6936, 0.1153, 0.273], ["O", "1a", 0.7388, 0.905, 0.5773], ["O", "1a", 0.7534, 0.7935, 0.7177], ["O", "1a", 0.7692, 0.695, 0.8523], ["O", "1a", 0.7851, 0.5934, 0.9846], ["O", "1a", 0.8139, 0.5069, 0.1333], ["O", "1a", 0.8325, 0.3995, 0.2702], ["O", "1a", 0.8555, 0.3051, 0.4093], ["O", "1a", 0.869, 0.1975, 0.5442], ["O", "1a", 0.8972, 0.0771, 0.7213], ["O", "1a", 0.9118, 0.9694, 0.8561], ["O", "1a", 0.9329, 0.8749, 0.9952], ["O", "1a", 0.9397, 0.7677, 0.1322], ["O", "1a", 0.9814, 0.6812, 0.2809], ["O", "1a", 0.9927, 0.5796, 0.4129]], "relaxed_in": "r²SCAN", "starting_structure": "a calculated one from the Materials Project"}, "values": {"host_band_gap_eV": 3.05, "stable_charges": [1, 0], "further_charges_may_be_stable": true, "transition_levels": [{"charges": "+1/0", "above_valence_band_eV": 3.04, "below_conduction_band_eV": 0.01, "kind": "shallow donor"}], "formation_energy_with_fermi_level_at_valence_band_top_eV": {"+1": -2.87, "0": 0.17}, "formation_energy_with_fermi_level_in_mid_gap_eV": -1.35, "growth_for_these_energies": {"favours_the_defect": "most", "chemical_potentials_from_elements_at_0_K_eV": {"W": -0.6, "Nb": -2.54}, "in_equilibrium_with": ["solid Nb₉WO₂₅ (structure by analogy)"]}}, "ground_state": {"method": "r²SCAN", "program": "our DFT code", "energy_above_hull_meV_per_atom": 0, "magnetic_order": "none"}, "notes_on_the_results": {"notes": ["Charges from +1 to −1 were calculated, in a supercell of 168 atoms whose images lie 11.4 Å apart. There, at one mean-value k-point, away from Γ, VASP relaxed twelve defect structures with PBEsol, and then, with r²SCAN, the best at each charge that the defect held. A relaxation stops, often at its first step in the second functional, once it is predicted to gain under 4 meV more in the first or 8 meV in the second, and that gain is counted. One that runs out of steps may have up to 50 meV left. The size correction (after Kumagai and Oba) uses a static permittivity of 25 to 42 by axis. Of three sites it is on the one that is lowest at a charge of +1, by 0.36 and 0.86 eV in PBEsol. Its other charges were started only there, and on another site its levels may differ. Of the 16 sites that Nb has, only three were calculated.", "Aligned by the mean electrostatic potential, HSE06's valence-band top lies 0.64 eV below r²SCAN's, and its conduction-band bottom 0.26 eV above r²SCAN's, whose gap is 2.15 eV with the supercell's settings. Unless it is said below, a deep level stays put while those edges move, so its depth changes by that edge's shift.", "The formation energies and levels are from single points in our DFT code with r²SCAN, at the same k-point, on the structures that VASP relaxed: the perfect cell's and the defect's at a charge of +1. The elements' energies are our DFT code's too, as the chemical potentials are. The structures, the spins, the orbitals that decide which states count and the band masses are VASP's. So are r²SCAN's own gap and band edges above.", "The level (+1/0) is shallow: no deeper state of its electron was found by a search that began in PBEsol, and a hydrogen-like model with a calculated band mass of 0.69 free-electron masses binds it by roughly 0.01 eV.", "At a charge of +1, it has 6 O at 1.80 to 2.18 Å, where Nb had 6 O at 1.85 to 2.24 Å.", "Where W has a partly filled d or f shell, its levels are less sure, since r²SCAN misplaces such a shell. At a charge of −1 the extra electrons spread widely from each of the search's usual starting structures that settled in PBEsol, whose conduction band lies too low. So four distorted starting structures were relaxed again at a k-point where that band lies 0.38 eV higher. None gave a settled structure with those electrons localised in the gap. A DX centre isn't ruled out.", "O₂ is taken as no richer than at 1000 K and 1 bar, and all else is at 0 K. With the Fermi level less than 2.87 eV above the valence-band top its energy is below zero, so it would form until it had pushed the Fermi level back.", "Another form of this crystal is 4 meV per atom lower, so this one may be unstable to a distortion that this supercell can't hold."]}, "run_times": {"this_property": ["Our DFT code, r²SCAN single point, 2 runs (56 atoms): 33 s (16 k-points) and 87 s (56 k-points) on 16 vCPUs (Intel Xeon).", "Our DFT code, HSE06 single point with band energies (56 atoms, 10 k-points, bands at 3 k-points): 11 min on 32 vCPUs (Intel Xeon).", "Our DFT code, r²SCAN single point with band energies (56 atoms, 24 k-points, bands at 4 k-points): 13 s on 16 vCPUs (AMD EPYC).", "Our DFT code, r²SCAN DFPT Γ-point phonons, permittivity and Born charges with their ground state (56 atoms, 24 k-points, further k-points of its own for the field's response): 20 min on 16 vCPUs (AMD EPYC).", "pydefect, finite-size charge corrections, 17 runs: 2 to 6 s each on 4 vCPUs, summing to 59 s.", "Our DFT code, r²SCAN single point, 2 runs (168 atoms, 1 k-point): 2.0 min and 5.3 min (charged cell) on 4 vCPUs (Intel Xeon).", "Its runs, timed or not, include those on the perfect crystal, and any on an element, but not those behind its hull of competing phases."]}}